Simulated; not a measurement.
{"formula": "BeAl2O4", "space_group": "Pnma", "property": "the elastic constants, and the bulk, shear and Young's moduli", "method": {"name": "small strains, starting from the crystal as relaxed in r²SCAN+D3", "program": "our DFT code", "run_in": "r²SCAN+D3", "as_run": ["Our DFT code strained the relaxed crystal, in r²SCAN+D3."], "in_general": "The cell is strained slightly along each independent direction, its atoms are relaxed, and the elastic constants are read from the stresses, in the ground state's own method and magnetic order. The moduli are Hill's means for a dense polycrystal at 0 K. They say how a perfect crystal gives at first, and nothing of when it yields or breaks. Our DFT code, VASP or ABINIT gives the forces and stresses, and our own scripts fit the constants to them. Outside our DFT code they also relax the atoms, and they correct VASP's stress for its cutoff."}, "notes": ["Our DFT code strained the relaxed crystal, in r²SCAN+D3."], "values": {"bulk_modulus_in_GPa": 240, "shear_modulus_in_GPa": 167, "Young's_modulus_in_GPa": 407}, "structure": {"cell": {"a": 9.372, "b": 5.456, "c": 4.41}, "sites": [["Be", "4c", 0.0926, 0.25, 0.4326], ["Al", "4a", 0, 0, 0], ["Al", "4c", 0.2725, 0.25, 0.9948], ["O", "4c", 0.0902, 0.25, 0.7864], ["O", "4c", 0.4331, 0.25, 0.241], ["O", "8d", 0.1634, 0.0155, 0.2565]], "relaxed_in": "r²SCAN+D3", "starting_structure": "a measured one from the Crystallography Open Database"}, "notes_on_the_results": {"notes": ["Elastic constants in GPa (atoms relaxed under strains of about 1%, x along a and y in the plane of a and b): C₁₁ = 454, C₁₂ = 128, C₁₃ = 112, C₂₂ = 481, C₂₃ = 106, C₃₃ = 541, C₄₄ = 153, C₅₅ = 159, C₆₆ = 153.", "A polycrystal, by Hill's mean: bulk modulus 240 GPa, shear modulus 167 GPa, Young's modulus 407 GPa, Poisson's ratio 0.22."]}, "run_times": {"this_calculation": ["Our DFT code, r²SCAN+D3 relaxation in a fixed cell for the elastic constants, 6 runs (28 atoms, 80 k-points): from 48 s to 68 s (both of those: 6 steps) on 16 vCPUs (Intel Xeon), summing to 5.6 min."]}}